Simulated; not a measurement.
{"formula": "MgI2", "space_group": "P-3m1", "property": "shifts of the vibrations at Γ with pressure", "method": {"name": "harmonic modes at Γ, from force constants by displacements in r²SCAN+rVV10, in cells with 2% less and more volume, with the shape and atoms relaxed", "program": "The DFT code, with our own scripts for the modes and their slopes", "known_error": "In our tests on 14 insulators without moments, half of 62 measured slopes, all under 10 cm⁻¹ per GPa, were met within 0.4, and nine in ten within 1.1."}, "notes": ["A Grüneisen parameter is −d ln ν/d ln V, and a slope is that times the frequency over the bulk modulus, both at zero pressure and 0 K.", "In our tests, two codes' Grüneisen parameters differed by up to 0.15 for lines above 170 cm⁻¹, and mostly by up to 0.4 for those from 90 to 150, and none under 90 was compared. For a line near 90 cm⁻¹ that pressure softens fast, they were −5.9 and −4.4.", "Polar modes are taken at their transverse frequencies.", "The values leave out spin–orbit coupling.", "The remaining notes are on the crystal's structure and ground state.", "The gap of a halide in r²SCAN+rVV10 is typically 25 to 35% too narrow, by our tests.", "With spin–orbit coupling a gap in r²SCAN+rVV10 is usually too narrow, so it needn't be nearer the real one than the gap without."], "structure": {"cell": {"a": 4.154, "c": 6.881}, "sites": [["Mg", "1a", 0, 0, 0], ["I", "2d", "1/3", "2/3", 0.2425]], "relaxed_in": "r²SCAN+rVV10", "starting_structure": "a measured one from the Crystallography Open Database"}, "values": {"highest_mode_slope_cm-1_per_GPa": 5.9, "highest_mode_gruneisen_parameter": 0.37, "least_gruneisen_parameter_of_modes_from_50_cm-1": 0.37, "modes": [{"frequency_cm-1": 67, "symmetry": "Eg", "allowed_in": "Raman", "gruneisen_parameter": 1.2, "slope_cm-1_per_GPa": 5.0, "kinetic_energy_and_motion": "I 100%"}, {"frequency_cm-1": 112, "symmetry": "A1g", "allowed_in": "Raman", "gruneisen_parameter": 1.1, "slope_cm-1_per_GPa": 7.2, "kinetic_energy_and_motion": "I 100%"}, {"frequency_cm-1": 174, "symmetry": "Eu", "allowed_in": "infrared", "gruneisen_parameter": 1.0, "slope_cm-1_per_GPa": 10.6, "kinetic_energy_and_motion": "Mg 91%; stretches Mg–I"}, {"frequency_cm-1": 264, "symmetry": "A2u", "allowed_in": "infrared", "gruneisen_parameter": 0.37, "slope_cm-1_per_GPa": 5.9, "kinetic_energy_and_motion": "Mg 91%; stretches Mg–I"}], "bulk_modulus_GPa": 16, "percent_change_of_axes_for_1_percent_of_volume": {"a": 0.18, "c": 0.63}}, "ground_state": {"method": "r²SCAN+rVV10", "program": "dft", "energy_above_hull_meV_per_atom": 0, "magnetic_order": "none"}, "notes_on_the_results": {"notes": ["A separate calculation of its harmonic spectrum, by frozen waves, found no imaginary mode at its own wavevectors."]}, "run_times": {"this_property": ["r²SCAN+rVV10 relaxation in a fixed cell, 5 runs (3 atoms, 450 k-points): from 8 s (1 step) to 10 s (2 steps) on 4 vCPUs (AMD EPYC), summing to 47 s.", "r²SCAN+rVV10 finite-difference Γ-point phonons with their ground state, 3 runs (3 atoms, 144 k-points): 20 to 24 s each on 4 vCPUs (Intel Xeon), summing to 65 s.", "Together these used 7.5 vCPU-minutes."]}}